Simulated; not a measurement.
{"property": "hyperfine couplings of a paramagnetic defect, as ESR and ENDOR would see them", "host": "wurtzite AlN", "formula": "AlN", "defect": "Ge on a site of Al next to Si on a site of Al", "symbol": "Ge_Al–Si_Al", "charge": -1, "spin_S": "1/2", "method": "Every coupling is calculated by DFT, and not measured, in the plane-wave PAW program VASP 6.6.1 (a patched build), with the tensors as in Szász, Hornos, Marsman and Gali (Phys. Rev. B 88, 075202). Each is under its method's name: the screened hybrid HSE06; DD-PBE0, an unscreened hybrid with a share of 1/ε∞ = 0.236 of exact exchange (with ε∞ from r²SCAN in our DFT code); the meta-GGA r²SCAN; or the GGA PBEsol. With less exact exchange a trapped carrier tends to spread further. The cell has 160 sites, on r²SCAN's lattice from our DFT code, with the Γ point alone, a cutoff of 400 eV and the PAW files Al_GW, Ge_d_GW, N and Si_GW. The starting structure and the spin came from an earlier search over sites, shapes and spins, in r²SCAN and HSE06 in our DFT code. HSE06 relaxed it at that spin, aiming at forces under 0.05 eV/Å. Each method was then made self-consistent at that one structure and spin, from HSE06's orbitals. To show the one k-point's error, which is probably smaller in the hybrids, PBEsol was also run on a 2×2×2 Monkhorst–Pack mesh. The contact term includes VASP's perturbative term for the core's polarisation at N, which VASP finds with a GGA's potential in every method. It leaves out the frozen core's polarisation at Al, Ge and Si. The calculation is scalar-relativistic, with no spin–orbit coupling, and so has no g shift and no orbital term. It has no vibrations either. Nuclear spins, moments and abundances are from EasySpin's table, after Stone (IAEA INDC(NDS)-0658 and 0650).", "lab_check": "For nuclei other than transition-metal guests' own, the method passed its check against 73 measured couplings of 45 centres: HSE06's median error in a coupling's size was 7%, with 65 within 30%. DD-PBE0's was 7%, r²SCAN's 10% and PBEsol's 19%. HSE06's median error in 16 measured quadrupole couplings' sizes was 8%, and 58 of 71 centres had the point group of their source's model. Signs weren't checked, and many of the measured values were read from abstracts or from others' tables. Another 8 measured centres have no finished calculation.", "known_error": "In tests in HSE06 on a few centres, the largest coupling of the atom with the most spin changed by up to 7% in a cell twice as large (5 centres, in SiC, AlN, Si₃N₄ and HfO₂), by up to 3% with a higher cutoff and finer grids (9 centres), and by under 1% when relaxed further (10). In the first two of those tests, weaker couplings changed by up to 11% and 6%. All of those were at the Γ point. For five more centres in smaller cells of InGaZnO₄, In₂O₃ and ZnO, three of them at a mean-value point, the higher cutoff and finer grids changed none by over 4%. In narrower gaps the spin reaches further, and the errors are larger: for Se⁺ in Si, in PBEsol, 512 sites on a mesh changed the nearest Si's coupling by about 20%, and a weaker one by over a factor of two. Each PAW file was tested on a few small radicals or free ions, against all-electron X2C in PySCF in the same functional, with the coupling's operator by our own code. Each isotope below has VASP's error in a for the worst test with s-like spin, and for the worst with pure p or d spin, whose a comes from polarisation alone, where there was such a test. Those errors are percentages of the all-electron HSE06 value, and a positive one lies on the side away from zero. With p or d spin, much of r²SCAN's and PBEsol's difference from HSE06 in a is this error in the core's treatment, so b and the atoms' spins compare the functionals more fairly. The field gradients weren't tested in that way. Quadrupole couplings of B, Zn, Ga, Ge and In may be somewhat off. Searching 61 defects again, with three times the random moves, found a lower state at 7 of their 183 stable charges (4%).", "definitions": "Couplings are for H = S·A·I, with the state's whole spin S, and include the sign of the isotope's magnetic moment. The isotropic part a is the contact term. The axial part b is half of the dipolar principal value of largest size, so an axial tensor has a + 2b along its axis and a − b across it. At g = 2, 28.0 MHz splits a line by 1 mT. Vzz is the electric field gradient's principal value of largest size, and η is |Vxx − Vyy|/|Vzz|. In the methods other than HSE06, b and Vzz are from the principal values whose axes lie nearest to HSE06's. An atom's spin is the net spin, in electrons, of all the space that is nearer to it than to any other atom, so a vacancy's is shared among its neighbours. The parts by angular momentum are those within its PAW sphere, which misses much of a diffuse orbital and can take in some of a neighbour's. Places are in Å from the defect's middle. They and the axes are in the Cartesian frame of the primitive cell below. A small v is a vacancy.", "notes": ["In the search this charge was never the lowest, at any Fermi level in the gap, so it would be seen only out of equilibrium, as after light or irradiation.", "The quadrupole coupling of Al may be somewhat too small, through its PAW file."], "structure_in_HSE06": {"in_words": "One Ge lies 0.33 Å from a 4-fold site of Al, with 4 N at 2.03 to 2.62 Å. One Si lies on a 4-fold site of Al, with 4 N at 1.68 to 1.81 Å. Those two atoms are 3.47 Å apart. Of the host's other atoms, these have drawn together: N–Al from 3.08 to 2.00 Å.", "atoms_as_element_x_y_z_spin": ["Ge -0.91 0.53 1.38 0.44", "Si 0.91 -0.53 -1.38 0.01", "N 1.14 -0.67 0.28 0.08", "N 2.34 0.36 -1.97 0.00", "N 0.85 -2.22 -1.97 0.00", "N -0.57 0.33 -1.93 0.00", "N -0.70 2.32 0.44 0.04", "N -2.35 -0.56 0.45 0.04", "N -0.72 0.41 3.93 0.02"]}, "spin_on_all_atoms_by_element": {"HSE06": {"Al": 0.22, "Ge": 0.44, "N": 0.33, "Si": 0.01}, "DD-PBE0": {"Al": 0.22, "Ge": 0.44, "N": 0.33, "Si": 0.01}, "r²SCAN": {"Al": 0.21, "Ge": 0.44, "N": 0.34, "Si": 0.01}, "PBEsol": {"Al": 0.25, "Ge": 0.4, "N": 0.34, "Si": 0.01}, "PBEsol on the mesh": {"Al": 0.25, "Ge": 0.4, "N": 0.34, "Si": 0.01}}, "isotopes": {"⁷³Ge": {"I": "9/2", "γ/2π_MHz/T": -1.49, "Q_barn": -0.19, "natural_abundance_percent": 7.73, "tests_on_radicals": {"with s-like spin": {"all_electron_a_in_HSE06_MHz": -209, "VASP's_error_percent": {"HSE06": -3, "r²SCAN": -4, "PBEsol": 0}}, "with pure p spin": {"all_electron_a_in_HSE06_MHz": -60.2, "VASP's_error_percent": {"HSE06": -12, "r²SCAN": -18, "PBEsol": 1}}, "VASP's_error_in_b_in_HSE06_percent": -1}}, "²⁹Si": {"I": "1/2", "γ/2π_MHz/T": -8.465, "natural_abundance_percent": 4.6832, "tests_on_radicals": {"with s-like spin": {"all_electron_a_in_HSE06_MHz": -416, "VASP's_error_percent": {"HSE06": 1, "r²SCAN": -5, "PBEsol": 2}}, "with pure p spin": {"all_electron_a_in_HSE06_MHz": -145, "VASP's_error_percent": {"HSE06": 3, "r²SCAN": -15, "PBEsol": 8}}, "VASP's_error_in_b_in_HSE06_percent": -1}}, "¹⁴N": {"I": "1", "γ/2π_MHz/T": 3.078, "Q_barn": 0.02044, "natural_abundance_percent": 99.632, "tests_on_radicals": {"with s-like spin": {"all_electron_a_in_HSE06_MHz": 127, "VASP's_error_percent": {"HSE06": 2, "r²SCAN": 13, "PBEsol": 5}}, "with pure p spin": {"all_electron_a_in_HSE06_MHz": 26.2, "VASP's_error_percent": {"HSE06": 6, "r²SCAN": 67, "PBEsol": 22}}, "VASP's_error_in_b_in_HSE06_percent": 3}}, "²⁷Al": {"I": "5/2", "γ/2π_MHz/T": 11.103, "Q_barn": 0.1466, "natural_abundance_percent": 100.0, "tests_on_radicals": {"with s-like spin": {"all_electron_a_in_HSE06_MHz": 640, "VASP's_error_percent": {"HSE06": -1, "r²SCAN": -5, "PBEsol": 0}}, "with pure p spin": {"all_electron_a_in_HSE06_MHz": -118, "VASP's_error_percent": {"HSE06": 4, "r²SCAN": 11, "PBEsol": -4}}, "VASP's_error_in_b_in_HSE06_percent": 0}}}, "about_the_shells": "No symmetry was imposed on the runs. The approximate point group has those of the crystal's operations that keep the nearby atoms within 0.07 Å (0.2 Å in a flexible network, if its bonds match), and the main spins and their couplings within 15%, in HSE06 or on a mesh if one was run. Spins and tensors are averaged over it, since the supercell and its k-point often have less symmetry than the defect. Where they split like nuclei by more than that, the group found is too low. A shell is the nuclei of one element that lie about as far from the defect's middle and whose principal values match within about 5% of the largest, by symmetry or by chance. Its values are their mean, and its place, neighbours and axis are those of one of them. Only the defect's own atoms, those with the most spin and the most strongly coupled are given, and none that lies nearly as close to the defect's image in the next cell. The values are for one frozen structure, whose spin can be gathered on fewer atoms than ESR finds. A real centre that hops or tunnels between like distortions shows their average, and one on another of the host's sites may differ.", "approximate_point_group": "Cs", "shells": [{"nucleus": "⁷³Ge", "count": 1, "role": "the defect's own and the one with the most spin in HSE06", "place_Å": "-0.91 0.53 1.38", "neighbours": "2 N at 2.03 Å", "spin_on_each_atom": {"HSE06": 0.443, "DD-PBE0": 0.44, "r²SCAN": 0.435, "PBEsol": 0.401, "PBEsol on the mesh": 0.397}, "spin_in_its_sphere_in_HSE06": {"p": 0.249, "d": 0.008}, "isotropic_a_MHz": {"HSE06": 33.6, "DD-PBE0": 36.6, "r²SCAN": 34.1, "PBEsol": 19.2, "PBEsol on the mesh": 21.7}, "axial_b_MHz": {"HSE06": -27.9, "DD-PBE0": -27.8, "r²SCAN": -28.4, "PBEsol": -25.3, "PBEsol on the mesh": -24.9}, "principal_values_in_HSE06_MHz": [62.2, 60.9, -22.1], "axis_of_b_in_HSE06": "0.81 -0.47 -0.36", "quadrupole_coupling_eQVzz/h_MHz": {"HSE06": 61.2, "DD-PBE0": 60.9, "r²SCAN": 62.5, "PBEsol": 52.4, "PBEsol on the mesh": 51.5}, "η_in_HSE06": 0.22}, {"nucleus": "²⁹Si", "count": 1, "role": "the defect's own", "place_Å": "0.91 -0.53 -1.38", "from_the_nearest_atom_with_the_most_spin_Å": 3.47, "neighbours": "4 N at 1.68 to 1.81 Å", "spin_on_each_atom": {"HSE06": 0.009, "DD-PBE0": 0.009, "r²SCAN": 0.01, "PBEsol": 0.012, "PBEsol on the mesh": 0.012}, "spin_in_its_sphere_in_HSE06": {"p": 0.002, "d": 0.003}, "isotropic_a_MHz": {"HSE06": 0.78, "DD-PBE0": 0.74, "r²SCAN": 0.11, "PBEsol": -0.49, "PBEsol on the mesh": -0.66}, "axial_b_MHz": {"HSE06": -1.16, "DD-PBE0": -1.16, "r²SCAN": -1.31, "PBEsol": -1.38, "PBEsol on the mesh": -1.44}, "principal_values_in_HSE06_MHz": [2.18, 1.69, -1.54], "axis_of_b_in_HSE06": "0.81 -0.47 0.34"}, {"nucleus": "¹⁴N", "count": 1, "place_Å": "1.14 -0.67 0.28", "from_the_nearest_atom_with_the_most_spin_Å": 2.62, "neighbours": "1 Si at 1.68 Å and 2 Al at 1.84 Å", "spin_on_each_atom": {"HSE06": 0.081, "DD-PBE0": 0.081, "r²SCAN": 0.084, "PBEsol": 0.084, "PBEsol on the mesh": 0.082}, "spin_in_its_sphere_in_HSE06": {"s": 0.011, "p": 0.045}, "isotropic_a_MHz": {"HSE06": 32.5, "DD-PBE0": 32.4, "r²SCAN": 34.5, "PBEsol": 29.5, "PBEsol on the mesh": 29.0}, "core's_part_of_a_in_HSE06_MHz": -2.9, "axial_b_MHz": {"HSE06": 3.42, "DD-PBE0": 3.43, "r²SCAN": 3.62, "PBEsol": 3.43, "PBEsol on the mesh": 3.31}, "principal_values_in_HSE06_MHz": [39.3, 29.1, 29.1], "axis_of_b_in_HSE06": "0.73 -0.42 -0.53", "quadrupole_coupling_eQVzz/h_MHz": {"HSE06": 0.98, "DD-PBE0": 0.98, "r²SCAN": 0.97, "PBEsol": 0.84, "PBEsol on the mesh": 0.84}, "η_in_HSE06": 0.69}, {"nucleus": "²⁷Al", "count": 2, "place_Å": "-2.27 4.90 3.67", "from_the_nearest_atom_with_the_most_spin_Å": 5.12, "neighbours": "4 N at 1.87 to 1.90 Å", "spin_on_each_atom": {"HSE06": 0.006, "DD-PBE0": 0.006, "r²SCAN": 0.006, "PBEsol": 0.006, "PBEsol on the mesh": 0.007}, "spin_in_its_sphere_in_HSE06": {"s": 0.002, "p": 0.002, "d": 0.001}, "isotropic_a_MHz": {"HSE06": 17.6, "DD-PBE0": 17.8, "r²SCAN": 19.2, "PBEsol": 20.3, "PBEsol on the mesh": 21.1}, "axial_b_MHz": {"HSE06": 1.1, "DD-PBE0": 1.1, "r²SCAN": 1.16, "PBEsol": 1.06, "PBEsol on the mesh": 1.09}, "principal_values_in_HSE06_MHz": [19.8, 16.6, 16.5], "axis_of_b_in_HSE06": "0.09 0.98 0.15", "quadrupole_coupling_eQVzz/h_MHz": {"HSE06": 2.13, "DD-PBE0": 2.13, "r²SCAN": 2.1, "PBEsol": 2.05, "PBEsol on the mesh": 2.05}, "η_in_HSE06": 0.83}, {"nucleus": "¹⁴N", "count": 2, "place_Å": "-2.26 3.12 3.11", "from_the_nearest_atom_with_the_most_spin_Å": 3.39, "neighbours": "4 Al at 1.87 to 1.91 Å", "spin_on_each_atom": {"HSE06": 0.033, "DD-PBE0": 0.033, "r²SCAN": 0.034, "PBEsol": 0.032, "PBEsol on the mesh": 0.031}, "spin_in_its_sphere_in_HSE06": {"s": 0.003, "p": 0.012}, "isotropic_a_MHz": {"HSE06": 10.1, "DD-PBE0": 10.1, "r²SCAN": 11.2, "PBEsol": 9.85, "PBEsol on the mesh": 9.77}, "core's_part_of_a_in_HSE06_MHz": -0.73, "axial_b_MHz": {"HSE06": 1.05, "DD-PBE0": 1.05, "r²SCAN": 1.16, "PBEsol": 0.98, "PBEsol on the mesh": 0.92}, "principal_values_in_HSE06_MHz": [12.2, 9.06, 9.01], "axis_of_b_in_HSE06": "-0.24 0.79 0.56", "quadrupole_coupling_eQVzz/h_MHz": {"HSE06": -0.14, "DD-PBE0": -0.14, "r²SCAN": -0.15, "PBEsol": -0.14, "PBEsol on the mesh": -0.14}, "η_in_HSE06": 0.55}, {"nucleus": "²⁷Al", "count": 2, "place_Å": "-2.24 -0.52 -1.38", "from_the_nearest_atom_with_the_most_spin_Å": 3.24, "neighbours": "4 N at 1.83 to 1.95 Å", "spin_on_each_atom": {"HSE06": 0.005, "DD-PBE0": 0.005, "r²SCAN": 0.005, "PBEsol": 0.006, "PBEsol on the mesh": 0.006}, "spin_in_its_sphere_in_HSE06": {"s": 0.001, "p": 0.001, "d": 0.001}, "isotropic_a_MHz": {"HSE06": 8.77, "DD-PBE0": 8.89, "r²SCAN": 9.24, "PBEsol": 10.6, "PBEsol on the mesh": 9.81}, "axial_b_MHz": {"HSE06": 0.69, "DD-PBE0": 0.69, "r²SCAN": 0.73, "PBEsol": 0.65, "PBEsol on the mesh": 0.66}, "principal_values_in_HSE06_MHz": [10.1, 8.28, 7.88], "axis_of_b_in_HSE06": "0.18 -0.37 0.91", "quadrupole_coupling_eQVzz/h_MHz": {"HSE06": 3.62, "DD-PBE0": 3.62, "r²SCAN": 3.46, "PBEsol": 3.46, "PBEsol on the mesh": 3.45}, "η_in_HSE06": 0.45}, {"nucleus": "²⁷Al", "count": 2, "place_Å": "-2.25 3.05 1.20", "from_the_nearest_atom_with_the_most_spin_Å": 2.86, "neighbours": "4 N at 1.87 to 1.92 Å", "spin_on_each_atom": {"HSE06": 0.056, "DD-PBE0": 0.056, "r²SCAN": 0.054, "PBEsol": 0.055, "PBEsol on the mesh": 0.054}, "spin_in_its_sphere_in_HSE06": {"s": -0.001, "p": 0.005, "d": 0.008}, "isotropic_a_MHz": {"HSE06": -6.64, "DD-PBE0": -6.26, "r²SCAN": -7.34, "PBEsol": 0.15, "PBEsol on the mesh": 0.29}, "axial_b_MHz": {"HSE06": 3.17, "DD-PBE0": 3.18, "r²SCAN": 3.12, "PBEsol": 3.37, "PBEsol on the mesh": 3.28}, "principal_values_in_HSE06_MHz": [-9.97, -9.66, -0.3], "axis_of_b_in_HSE06": "0.07 0.91 -0.41", "quadrupole_coupling_eQVzz/h_MHz": {"HSE06": -2.88, "DD-PBE0": -2.88, "r²SCAN": -2.78, "PBEsol": -2.71, "PBEsol on the mesh": -2.71}, "η_in_HSE06": 0.72}, {"nucleus": "¹⁴N", "count": 2, "place_Å": "-2.35 -0.56 0.45", "from_the_nearest_atom_with_the_most_spin_Å": 2.03, "neighbours": "3 Al at 1.83 to 1.87 Å and 1 Ge at 2.03 Å", "spin_on_each_atom": {"HSE06": 0.043, "DD-PBE0": 0.043, "r²SCAN": 0.046, "PBEsol": 0.042, "PBEsol on the mesh": 0.042}, "spin_in_its_sphere_in_HSE06": {"s": 0.002, "p": 0.018}, "isotropic_a_MHz": {"HSE06": 5.63, "DD-PBE0": 5.6, "r²SCAN": 8.96, "PBEsol": 4.63, "PBEsol on the mesh": 4.82}, "core's_part_of_a_in_HSE06_MHz": -1.47, "axial_b_MHz": {"HSE06": 2.07, "DD-PBE0": 2.07, "r²SCAN": 2.19, "PBEsol": 1.88, "PBEsol on the mesh": 1.95}, "principal_values_in_HSE06_MHz": [9.77, 3.63, 3.48], "axis_of_b_in_HSE06": "-0.26 0.76 0.59", "quadrupole_coupling_eQVzz/h_MHz": {"HSE06": 0.96, "DD-PBE0": 0.96, "r²SCAN": 1.01, "PBEsol": 0.94, "PBEsol on the mesh": 0.9}, "η_in_HSE06": 0.23}], "agreement_between_methods": {"about": "Each is against HSE06. The overlap is 1 − Σ|s − s′|/Σ(|s| + |s′|) over all atoms, and is 1 where their spins are the same. The counts and the mean are over the shells above that have a principal value of 5 MHz or more in HSE06, and the mean is of the changes' sizes, in the principal value whose axis lies nearest to that of HSE06's largest. DD-PBE0 has nearly HSE06's share of exact exchange in this host, so their agreement is little test.", "DD-PBE0": {"overlap_of_the_atoms'_spins": 1.0, "shells_with_the_same_sign_of_a": "7 of 7", "same_strongest_shell": true, "mean_change_in_the_largest_principal_value_percent": 2}, "r²SCAN": {"overlap_of_the_atoms'_spins": 0.98, "shells_with_the_same_sign_of_a": "7 of 7", "same_strongest_shell": true, "mean_change_in_the_largest_principal_value_percent": 11}, "PBEsol": {"overlap_of_the_atoms'_spins": 0.95, "shells_with_the_same_sign_of_a": "6 of 7", "same_strongest_shell": true, "mean_change_in_the_largest_principal_value_percent": 21}}, "host_crystal": {"space_group": "P6_3mc", "primitive_cell_Å": ["3.1071 0.0000 0.0000", "-1.5536 2.6908 0.0000", "0.0000 0.0000 4.9789"], "supercell_matrix": [[-4, 0, 0], [1, -2, 2], [2, 5, 0]], "nearest_image_Å": 12.4}, "run_times": ["a rough start in PBEsol or PBEsol+U, an HSE06 relaxation, and the couplings in HSE06 and then in the three other methods, and in PBEsol on a mesh, in VASP (160 atoms): 4,577 s on 16 vCPUs (AMD EPYC)."]}